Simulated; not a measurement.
{"formula": "TbOs2Si2", "space_group": "I4/mmm", "property": "orbital make-up of the electronic states", "method": {"name": "r²SCAN, with Löwdin's projections of the states", "program": "our DFT code", "known_error": "In our tests on 61 crystals, our DFT code and VASP agreed within 0.05 eV on a centre and 1 point on a share nine times in ten, but another choice of orbitals often changes a share by 10 to 60% of itself, and typically moves a centre by 0.1 eV, or by 0.3 for an early metal's d and 0.7 for a metal's p."}, "notes": ["Our DFT code projects the states on free atoms' orbitals, made orthogonal by Löwdin's method, and our own script averages over energy, so counts and shares are approximate.", "A shell's centre is the mean energy of the middle 80% of its filled states, over all its element's atoms, and its marks are the means around their 10% and 90% points. Its count includes its share of the bonds, so a formally empty shell has one too.", "Energies are from the Fermi level, and states are counted down to −12 eV, or −17 for Tb 5d and Si 3p. A shell may have gaps between its marks, so its centre is a mean and needn't be a level. Weight in a distant band can pull a mark far out, and the centre too.", "Densities of states are of both spins, and are converged to about 5%, except beside narrow peaks and in dips. Those at the Fermi level are averaged over about 0.1 eV, so beside a steep edge they take in its tail.", "The rest of the states lies in shells that aren't named, such as most elements' outer s, or in no orbital, as between the atoms. Most metals' empty p shells aren't projected on, so their neighbours' counts and shares take in part of that weight.", "The d shell of Tb is wide enough to take in part of the neighbours' states, so its weight in the filled states and at the Fermi level can be too high.", "These states are calculated without spin–orbit coupling, which would split Os 5d.", "The remaining notes are on the crystal's structure and ground state.", "Tb is calculated as trivalent, with its 4f electrons held in the core, so their moment and levels are left out. Its PAW file is pslibrary's, regenerated with an added f projector that was set by agreement with VASP.", "The ground state's values with spin–orbit coupling are our DFT code's without it, plus the changes that VASP finds in r²SCAN, since our DFT code can't add it with our PAW files that hold 4f electrons in the core."], "values": {"filled_shells": {"Tb 5d": {"electrons_per_atom": 2.1, "centre_eV": -2.91, "lower_mark_eV": -7.9, "upper_mark_eV": -0.3}, "Os 5d": {"electrons_per_atom": 7.3, "centre_eV": -2.69, "lower_mark_eV": -5.6, "upper_mark_eV": -0.7}, "Si 3p": {"electrons_per_atom": 2.8, "centre_eV": -3.99, "lower_mark_eV": -6.7, "upper_mark_eV": -1.5}}, "states_at_the_fermi_level_per_eV_per_atom": 0.5, "mean_states_per_eV_per_atom_in_ranges_from_the_fermi_level": {"−1.5 to 0 eV": 0.74, "−0.3 to 0 eV": 0.67, "0 to 0.3 eV": 0.44, "0 to 1.5 eV": 0.31}, "shares_at_the_fermi_level_percent": {"Os 5d": 54, "Tb 5d": 22, "Si 3p": 12, "the rest": 12}, "states_at_the_fermi_level_per_eV_per_atom_of_its_element": {"Tb 5d": 0.55, "Os 5d": 0.68, "Si 3p": 0.15}}, "structure": {"cell": {"a": 4.166, "c": 9.625}, "sites": [["Tb", "2a", 0, 0, 0], ["Os", "4d", 0, 0.5, 0.25], ["Si", "4e", 0, 0, 0.3701]], "relaxed_in": "r²SCAN", "starting_structure": "a measured one from the Crystallography Open Database"}, "ground_state": {"method": "r²SCAN", "program": "our DFT code", "energy_above_hull_meV_per_atom": 0, "magnetic_order_without_4f_moments": "none"}, "notes_on_the_results": {"notes": ["Within 1.5 eV of the Fermi level the density of states, per eV and atom and averaged over about 0.1 eV, is highest (0.94) at −1.30 eV. It stays above half of that from −2.83 to +0.08 eV, which reaches beyond those 1.5 eV. Within 1.5 eV of the Fermi level it is lowest (0.24) at +1.00 eV."]}, "run_times": {"this_property": ["Our DFT code, r²SCAN single point with density of states (5 atoms, 9×9×9 k-mesh, 17×17×17 k-mesh for the density of states): 23 s on 4 vCPUs (AMD EPYC)."]}}